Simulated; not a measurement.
{"material": "amorphous SiO₂/largely crystalline HfO₂ with an oxide layer of Al", "family": "dipole layers between amorphous silica and largely crystalline hafnia", "design": {"dopant": "Al", "codopant": null, "share": 50}, "added_cations_1e14_per_cm2": {"Al": 7.26}, "method": "Learned potentials made this structure. NEP89 quenched the two films, and PET-MAD relaxed them, and then, with every mass set to 25 u, melted the middle of the stack at 5000 K, held it at 3200 K for 4.5 ps, cooled it to 1400 K in 9 ps and then to 100 K, and relaxed it. r²SCAN at 500 eV (PAW, Γ point, dipole correction) then relaxed it for up to 12 steps, towards 0.12 eV/Å. Atoms tagged 0 stayed where the potentials put them, and those tagged 2 moved as one body. The undoped stacks' and crystalline oxides' values were calculated beforehand in the DFT code, with the same PAW files. A threshold shift is the vacuum step of a blank, which is the same stack with a layer of HfO₂, less this stack's.", "check_against_measurements": "This method missed its check: for six elements, differences between mean shifts were 0.32 V off, where 0.25 was allowed and predicting no change gives 0.44. That supports a large change's direction, and not its size. The other quantities are unchecked. Measured with Al alone, in other stacks: +40 mV for each 10¹⁴/cm² (Suarez-Segovia et al., IEEE Electron Device Letters), and +0.12 V for 0.56 nm of its oxide (Zheng et al., IEEE Transactions on Electron Devices, 2022).", "limits": "There is no silicon channel, gate metal or fixed charge, and the layer was put at the interface by hand. The potentials have no explicit long-range electrostatics. PET-MAD's energies favour large dipoles more than r²SCAN's do, so it probably exaggerates differences between layers. The slab's free faces can set its gap. The melt's height is fixed by an assumed volume for each oxide, which the added thickness mostly repeats.", "note": "This is one small glass. Its step scatters from glass to glass by 0.6 to 1.2 V, depending on the layer, so only the mean of many is a prediction. A state's shares are as the DFT code divides it among the atoms, and another division would give other shares.", "zero_of_the_shifts": "The blank only adds HfO₂ to HfO₂, which should shift nothing, yet its vacuum step lies 0.26 ± 0.05 V from that of the stack with no layer, for an unknown cause. So the zero of these shifts is unsure by about that much, and those from the blank were mostly more negative than the measured ones.", "threshold_shift_of_all_cells_V": {"mean": 0.183, "standard_error": 0.08, "cells": 128, "mean_from_the_stack_with_no_layer": 0.448}, "r2SCAN": {"vacuum_step_hafnia_less_silica_eV": -1.224, "slab_gap_eV": 4.228, "highest_filled_state_shares": {"Si": 0.0, "O": 0.95, "Hf": 0.05, "Al": 0.0}, "lowest_empty_state_shares": {"Si": 0.01, "O": 0.43, "Hf": 0.55, "Al": 0.02}, "threshold_shift_V": -0.168, "largest_force_left_eV_per_angstrom": 0.112, "dopants": {"Al": {"effective_coordination_number": 4.08, "oxygen_bond_angstrom": 1.788, "share_of_its_oxygens_on_Si": 0.33, "share_of_its_oxygens_on_Hf": 0.7}}, "Si_O_Si_bridges": 43, "oxygens_on_one_Si": 10, "O_O_bonds": 0}, "structure_from_the_learned_potentials": {"cell_angstrom": [10.5, 10.5, 28.0], "elements": "Si O O O O O O O O O Si Si O Si O O O O O Si O O Si Si Si O O Si O O O O O Si Si Si Si O O O Si O Si O O Si O Si O O O O O O O Si Si O O Si O Si Si O O Si O O O O O Si Hf Hf O Hf Hf O O O Hf O Hf O O O O O O O O O O O Hf Hf O O O O O O O O O O O Hf O O O Hf O Hf Hf O Hf O O Hf O Hf Hf O O Hf O O Hf O O Hf Hf O Hf O O O Hf O Hf O O Hf Al O O O O O O O O Al O Al O O Al Al O Al Al Al", "tags": "01001000000011111010000110011010001111010101011010101011001001100001111011121212221222222221112211222112122112121211121212221112211121211112122111111111111111111111", "positions_angstrom": [[1.001, 0.464, 6.098], [0.824, 9.869, 10.242], [0.733, 9.462, 5.472], [10.414, 1.648, 5.757], [1.36, 1.507, 11.819], [9.079, 9.995, 8.436], [3.467, 5.588, 7.311], [7.79, 6.24, 5.11], [2.524, 7.428, 5.485], [0.857, 7.606, 7.423], [3.625, 1.691, 6.562], [9.263, 5.832, 5.693], [9.354, 1.857, 11.943], [4.152, 9.299, 11.325], [7.511, 3.601, 12.359], [6.535, 6.499, 14.194], [7.608, 6.261, 11.413], [1.061, 4.887, 7.66], [0.57, 9.769, 12.906], [0.24, 6.236, 8.053], [2.949, 3.075, 7.049], [9.174, 3.035, 7.79], [0.988, 7.881, 5.821], [8.976, 5.772, 10.553], [0.81, 4.75, 12.11], [4.939, 6.402, 5.162], [7.831, 2.153, 5.732], [0.122, 2.25, 11.007], [10.208, 6.432, 9.645], [4.55, 7.909, 7.243], [4.762, 1.961, 9.884], [6.599, 3.22, 7.79], [0.977, 0.293, 7.704], [2.572, 4.368, 7.923], [7.773, 2.244, 11.577], [0.023, 0.101, 8.977], [3.222, 6.766, 12.374], [7.509, 9.312, 10.392], [10.41, 6.859, 5.101], [3.039, 10.281, 11.998], [3.802, 6.824, 6.277], [7.745, 2.329, 9.97], [9.294, 2.764, 6.166], [8.281, 4.756, 9.524], [5.089, 1.95, 5.894], [7.042, 9.813, 11.874], [3.006, 4.012, 9.438], [7.906, 3.385, 8.767], [0.568, 3.776, 10.794], [3.947, 0.714, 7.796], [9.444, 4.231, 17.107], [9.305, 6.053, 7.317], [10.395, 1.598, 9.577], [6.349, 5.993, 7.272], [1.901, 5.916, 11.966], [4.208, 3.403, 10.425], [7.565, 9.588, 8.766], [6.233, 4.165, 5.336], [3.258, 7.958, 11.267], [6.339, 5.727, 5.666], [6.504, 0.295, 8.54], [4.979, 0.631, 9.017], [1.45, 10.33, 11.689], [2.498, 0.951, 5.65], [7.126, 8.416, 7.747], [6.422, 2.822, 6.203], [9.533, 4.225, 5.441], [9.761, 5.413, 12.017], [5.681, 7.125, 9.545], [7.107, 1.803, 19.165], [4.532, 9.835, 9.879], [5.906, 7.376, 7.978], [1.731, 3.08, 18.583], [8.857, 3.08, 18.648], [8.657, 9.886, 17.596], [8.798, 6.972, 22.471], [5.127, 8.502, 18.535], [1.795, 8.226, 20.886], [3.458, 9.537, 19.21], [1.798, 0.251, 21.081], [3.547, 9.638, 21.37], [5.297, 8.226, 20.888], [9.546, 6.041, 16.564], [0.051, 5.822, 22.894], [3.547, 3.015, 22.841], [8.798, 5.499, 21.085], [0.048, 8.262, 22.843], [5.296, 2.975, 20.885], [7.044, 3.014, 22.84], [7.047, 8.264, 22.846], [3.549, 0.575, 22.895], [10.48, 9.181, 19.284], [3.655, 4.006, 19.28], [0.86, 7.338, 16.661], [3.548, 4.387, 21.37], [0.048, 9.637, 21.372], [2.094, 4.55, 17.337], [5.422, 3.807, 17.308], [0.048, 3.014, 22.839], [7.047, 0.575, 22.899], [1.798, 2.977, 20.885], [8.721, 7.033, 18.34], [0.069, 4.042, 19.342], [3.548, 5.824, 22.897], [4.655, 5.747, 15.867], [8.797, 8.226, 20.888], [5.3, 0.25, 21.081], [9.92, 0.498, 16.603], [5.568, 8.375, 16.587], [5.296, 5.501, 21.081], [5.865, 1.267, 15.222], [7.047, 9.637, 21.375], [8.959, 1.082, 14.717], [1.799, 6.971, 22.468], [5.147, 2.416, 18.741], [1.191, 3.771, 13.311], [4.079, 0.862, 15.925], [8.797, 0.25, 21.086], [3.469, 9.461, 15.415], [5.298, 1.722, 22.468], [7.013, 9.332, 19.209], [8.797, 1.722, 22.47], [5.297, 6.972, 22.471], [7.046, 5.825, 22.895], [5.44, 0.483, 17.764], [1.775, 8.624, 18.573], [5.616, 6.548, 18.628], [0.048, 0.574, 22.895], [1.799, 1.724, 22.468], [9.367, 5.88, 14.634], [3.234, 7.27, 18.106], [4.988, 7.502, 14.939], [7.046, 4.388, 21.37], [1.396, 9.906, 17.015], [0.049, 4.387, 21.369], [3.336, 1.888, 17.74], [0.159, 1.821, 17.966], [10.222, 9.469, 15.182], [1.565, 8.666, 15.352], [1.8, 5.502, 21.078], [7.915, 5.278, 13.444], [3.544, 8.265, 22.84], [8.797, 2.976, 20.886], [3.83, 5.384, 17.745], [7.453, 2.011, 15.267], [7.39, 4.451, 19.208], [3.051, 7.367, 13.93], [5.528, 9.194, 12.234], [7.413, 5.818, 16.668], [2.985, 1.772, 14.548], [5.462, 4.388, 10.357], [7.181, 3.769, 14.908], [3.578, 3.164, 11.889], [6.21, 4.764, 15.985], [8.14, 9.393, 12.96], [5.82, 6.0, 10.848], [8.128, 1.749, 16.953], [6.885, 0.946, 11.972], [8.788, 8.648, 19.011], [7.254, 5.997, 18.397], [4.697, 6.15, 12.249], [9.491, 10.17, 13.703], [2.49, 2.57, 13.087], [7.199, 0.412, 18.06]]}, "structure_after_r2SCAN": {"cell_angstrom": [10.5, 10.5, 28.0], "elements": "Si O O O O O O O O O Si Si O Si O O O O O Si O O Si Si Si O O Si O O O O O Si Si Si Si O O O Si O Si O O Si O Si O O O O O O O Si Si O O Si O Si Si O O Si O O O O O Si Hf Hf O Hf Hf O O O Hf O Hf O O O O O O O O O O O Hf Hf O O O O O O O O O O O Hf O O O Hf O Hf Hf O Hf O O Hf O Hf Hf O O Hf O O Hf O O Hf Hf O Hf O O O Hf O Hf O O Hf Al O O O O O O O O Al O Al O O Al Al O Al Al Al", "tags": "01001000000011111010000110011010001111010101011010101011001001100001111011121212221222222221112211222112122112121211121212221112211121211112122111111111111111111111", "positions_angstrom": [[1.001, 0.464, 6.098], [0.832, 9.828, 10.214], [0.733, 9.462, 5.472], [10.414, 1.648, 5.757], [1.354, 1.45, 11.809], [9.079, 9.995, 8.436], [3.467, 5.588, 7.311], [7.79, 6.24, 5.11], [2.524, 7.428, 5.485], [0.857, 7.606, 7.423], [3.625, 1.691, 6.562], [9.263, 5.832, 5.693], [9.351, 1.791, 11.896], [4.156, 9.251, 11.265], [7.533, 3.579, 12.213], [6.636, 6.435, 14.0], [7.636, 6.28, 11.356], [1.061, 4.887, 7.66], [0.641, 9.644, 12.862], [0.24, 6.236, 8.053], [2.949, 3.075, 7.049], [9.174, 3.035, 7.79], [0.988, 7.881, 5.821], [8.982, 5.776, 10.508], [0.82, 4.693, 12.023], [4.939, 6.402, 5.162], [7.831, 2.153, 5.732], [0.121, 2.19, 10.982], [10.211, 6.45, 9.627], [4.55, 7.909, 7.243], [4.771, 1.962, 9.879], [6.599, 3.22, 7.79], [0.977, 0.293, 7.704], [2.572, 4.368, 7.923], [7.783, 2.184, 11.515], [0.026, 0.071, 8.962], [3.174, 6.727, 12.247], [7.501, 9.26, 10.363], [10.41, 6.859, 5.101], [3.067, 10.247, 11.942], [3.802, 6.824, 6.277], [7.757, 2.276, 9.914], [9.294, 2.764, 6.166], [8.276, 4.756, 9.5], [5.089, 1.95, 5.894], [7.03, 9.752, 11.838], [3.014, 4.016, 9.432], [7.906, 3.385, 8.767], [0.574, 3.703, 10.736], [3.947, 0.714, 7.796], [9.515, 4.076, 16.814], [9.305, 6.053, 7.317], [10.397, 1.559, 9.552], [6.349, 5.993, 7.272], [1.917, 5.835, 11.774], [4.211, 3.403, 10.412], [7.565, 9.588, 8.766], [6.233, 4.165, 5.336], [3.231, 7.932, 11.156], [6.339, 5.727, 5.666], [6.504, 0.295, 8.54], [4.985, 0.635, 9.009], [1.48, 10.284, 11.649], [2.498, 0.951, 5.65], [7.126, 8.416, 7.747], [6.422, 2.822, 6.203], [9.533, 4.225, 5.441], [9.786, 5.368, 11.93], [5.673, 7.123, 9.543], [7.147, 1.667, 18.914], [4.558, 9.82, 9.846], [5.906, 7.376, 7.978], [1.792, 2.971, 18.298], [8.921, 2.949, 18.369], [8.703, 9.77, 17.361], [8.856, 6.843, 22.169], [5.174, 8.36, 18.248], [1.853, 8.097, 20.585], [3.517, 9.415, 18.911], [1.856, 0.122, 20.779], [3.605, 9.509, 21.068], [5.355, 8.097, 20.587], [9.67, 5.91, 16.376], [0.108, 5.693, 22.592], [3.605, 2.886, 22.54], [8.856, 5.37, 20.783], [0.106, 8.133, 22.541], [5.354, 2.847, 20.583], [7.101, 2.885, 22.539], [7.105, 8.136, 22.544], [3.607, 0.446, 22.593], [10.54, 9.066, 18.983], [3.708, 3.903, 18.985], [0.976, 7.266, 16.485], [3.606, 4.258, 21.068], [0.106, 9.508, 21.071], [2.15, 4.433, 17.031], [5.472, 3.693, 17.033], [0.106, 2.885, 22.538], [7.104, 0.446, 22.598], [1.856, 2.848, 20.583], [8.802, 6.9, 18.088], [0.134, 3.95, 19.042], [3.606, 5.695, 22.596], [4.716, 5.637, 15.574], [8.855, 8.097, 20.587], [5.357, 0.122, 20.779], [9.995, 0.364, 16.393], [5.638, 8.241, 16.295], [5.354, 5.372, 20.78], [5.928, 1.161, 14.979], [7.105, 9.508, 21.073], [9.042, 0.956, 14.528], [1.857, 6.842, 22.167], [5.209, 2.301, 18.473], [1.187, 3.757, 13.259], [4.156, 0.719, 15.716], [8.854, 0.121, 20.784], [3.542, 9.342, 15.15], [5.356, 1.593, 22.167], [7.065, 9.19, 18.927], [8.855, 1.594, 22.168], [5.355, 6.843, 22.169], [7.104, 5.696, 22.593], [5.494, 0.345, 17.496], [1.829, 8.505, 18.266], [5.696, 6.42, 18.332], [0.106, 0.446, 22.594], [1.857, 1.595, 22.166], [9.512, 5.862, 14.455], [3.322, 7.146, 17.842], [5.029, 7.409, 14.656], [7.104, 4.259, 21.068], [1.482, 9.841, 16.727], [0.106, 4.259, 21.068], [3.401, 1.76, 17.502], [0.222, 1.695, 17.745], [10.186, 9.25, 15.056], [1.599, 8.566, 15.088], [1.858, 5.373, 20.777], [8.013, 5.212, 13.349], [3.602, 8.136, 22.538], [8.855, 2.847, 20.585], [3.885, 5.265, 17.44], [7.521, 1.892, 15.06], [7.448, 4.324, 18.911], [2.934, 7.276, 13.789], [5.518, 9.116, 12.198], [7.51, 5.692, 16.398], [2.974, 1.684, 14.447], [5.454, 4.402, 10.377], [7.279, 3.655, 14.721], [3.564, 3.161, 11.864], [6.265, 4.663, 15.742], [8.132, 9.269, 12.884], [5.852, 6.008, 10.845], [8.183, 1.618, 16.728], [6.892, 0.884, 11.922], [8.847, 8.524, 18.732], [7.326, 5.876, 18.114], [4.699, 6.212, 12.239], [9.51, 9.988, 13.608], [2.476, 2.545, 13.045], [7.249, 0.282, 17.807]]}, "run_times": ["melt and quench of 2 cells with the learned potential PET-MAD, 64 runs (164 atoms): 2,243 to 5,578 s each on 4 vCPUs (AMD EPYC, Intel Xeon).", "r²SCAN relaxation, 128 runs (164 atoms): 92 to 671 s each on 16 vCPUs (AMD EPYC, Intel Xeon).", "HSE06 single point, 4 runs (164 atoms): 344 to 856 s each on 16 vCPUs (AMD EPYC, Intel Xeon)."]}